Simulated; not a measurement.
{"material": "amorphous SiO₂/largely crystalline HfO₂ with an oxide layer of 75% Po and 25% Ra", "family": "dipole layers between amorphous silica and largely crystalline hafnia", "design": {"dopant": "Ra", "codopant": "Po", "share": 75}, "added_cations_1e14_per_cm2": {"Po": 5.44, "Ra": 1.81}, "method": "Learned potentials made this structure. NEP89 quenched the two films, and PET-MAD relaxed them, and then, with every mass set to 25 u, melted the middle of the stack at 5000 K, held it at 3200 K for 4.5 ps, cooled it to 1400 K in 9 ps and then to 100 K, and relaxed it. r²SCAN at 500 eV (PAW, Γ point, dipole correction) then relaxed it for up to 12 steps, towards 0.12 eV/Å. Atoms tagged 0 stayed where the potentials put them, and those tagged 2 moved as one body. The undoped stacks' and crystalline oxides' values were calculated beforehand in the DFT code, with the same PAW files. A threshold shift is the vacuum step of a blank, which is the same stack with a layer of HfO₂, less this stack's.", "check_against_measurements": "This method missed its check: for six elements, differences between mean shifts were 0.32 V off, where 0.25 was allowed and predicting no change gives 0.44. That supports a large change's direction, and not its size. The other quantities are unchecked. No measured shift was compared for Po. No measured shift was compared for Ra.", "limits": "There is no silicon channel, gate metal or fixed charge, and the layer was put at the interface by hand. The potentials have no explicit long-range electrostatics. PET-MAD's energies favour large dipoles more than r²SCAN's do, so it probably exaggerates differences between layers. The slab's free faces can set its gap. The melt's height is fixed by an assumed volume for each oxide, which the added thickness mostly repeats.", "note": "This is one small glass. Its step scatters from glass to glass by 0.6 to 1.2 V, depending on the layer, so only the mean of many is a prediction. A state's shares are as the DFT code divides it among the atoms, and another division would give other shares.", "zero_of_the_shifts": "The blank only adds HfO₂ to HfO₂, which should shift nothing, yet its vacuum step lies 0.26 ± 0.05 V from that of the stack with no layer, for an unknown cause. So the zero of these shifts is unsure by about that much, and those from the blank were mostly more negative than the measured ones.", "threshold_shift_of_all_cells_V": {"mean": -1.266, "standard_error": 0.074, "cells": 126, "mean_from_the_stack_with_no_layer": -0.997}, "r2SCAN": {"vacuum_step_hafnia_less_silica_eV": 0.391, "slab_gap_eV": 1.585, "highest_filled_state_shares": {"O": 0.94, "Si": 0.0, "Hf": 0.05, "Po": 0.0, "Ra": 0.0}, "lowest_empty_state_shares": {"O": 0.46, "Si": 0.02, "Hf": 0.01, "Po": 0.51, "Ra": 0.0}, "threshold_shift_V": -2.013, "largest_force_left_eV_per_angstrom": 1.247, "dopants": {"Po": {"effective_coordination_number": 3.25, "oxygen_bond_angstrom": 2.038, "share_of_its_oxygens_on_Si": 0.18, "share_of_its_oxygens_on_Hf": 0.59}, "Ra": {"effective_coordination_number": 7.78, "oxygen_bond_angstrom": 2.844, "share_of_its_oxygens_on_Si": 0.0, "share_of_its_oxygens_on_Hf": 0.76}}, "Si_O_Si_bridges": 45, "oxygens_on_one_Si": 6, "O_O_bonds": 0}, "structure_from_the_learned_potentials": {"cell_angstrom": [10.5, 10.5, 29.0], "elements": "O Si O Si O O O Si Si Si Si O O O O O O O Si O O O O O O O O Si Si O O O Si Si Si Si O O O O O Si O Si Si O O Si O O O Si Si Si O O Si O O O O O O O O O O Si Si O O Si O O O O Hf O Hf O Hf O O O O O O O Hf O O O O Hf O Hf Hf Hf Hf Hf O O O O O O O O Hf Hf O O O O O O O O Hf Hf O O Hf O Hf O O Hf O Hf O Hf O O Hf O Hf O Hf Hf O Hf O O Po O Po O Po Po O Ra O O Po O O Po O O Ra O O O O O", "tags": "1110001101110111100011001101110100101100111100011110000000010000010000011221121111111212211212212211222212111121112221121222222221121121221211221111111111111111111111", "positions_angstrom": [[9.192, 4.488, 12.237], [3.422, 0.672, 11.712], [6.623, 2.559, 9.734], [8.991, 2.382, 6.136], [5.299, 9.043, 7.035], [9.316, 6.219, 5.05], [3.459, 9.528, 11.511], [7.856, 0.011, 11.286], [4.609, 7.704, 7.618], [2.308, 5.571, 10.934], [6.11, 2.354, 11.265], [1.896, 9.51, 9.396], [9.418, 9.768, 7.398], [6.582, 9.758, 14.092], [6.929, 5.586, 9.38], [2.635, 7.118, 10.438], [4.382, 5.176, 9.314], [3.86, 3.095, 7.924], [1.38, 1.75, 6.495], [6.755, 5.609, 5.043], [1.42, 4.081, 15.57], [4.973, 7.66, 9.177], [10.026, 8.776, 5.049], [5.055, 3.831, 5.784], [5.766, 3.722, 12.042], [8.428, 0.719, 9.883], [8.08, 2.36, 7.49], [5.515, 6.244, 9.805], [9.792, 5.703, 11.332], [9.25, 7.203, 11.795], [10.437, 7.407, 7.248], [7.309, 1.932, 15.274], [5.292, 5.45, 5.716], [2.692, 6.386, 6.067], [2.451, 0.518, 9.07], [8.342, 5.941, 8.676], [4.586, 4.53, 18.669], [9.509, 5.507, 9.727], [0.071, 2.704, 6.408], [8.96, 0.892, 5.432], [2.057, 4.523, 9.679], [2.297, 8.664, 10.744], [0.865, 5.773, 11.627], [9.974, 8.613, 11.349], [9.948, 10.167, 5.899], [8.339, 5.241, 7.235], [8.464, 3.611, 5.217], [7.5, 1.532, 8.791], [9.262, 9.948, 11.957], [1.03, 8.675, 11.816], [4.874, 1.314, 11.371], [4.161, 2.634, 6.401], [5.199, 0.071, 7.55], [8.218, 5.172, 5.616], [0.951, 0.298, 5.897], [2.693, 2.35, 5.73], [10.4, 7.28, 5.617], [2.547, 5.174, 7.16], [3.906, 0.121, 8.528], [10.075, 8.666, 9.745], [8.208, 7.57, 8.517], [5.4, 6.366, 7.083], [3.919, 6.022, 5.033], [6.625, 0.3, 8.258], [1.715, 1.569, 8.058], [2.452, 1.252, 10.524], [4.995, 1.237, 6.424], [9.597, 8.398, 8.248], [3.162, 4.442, 8.488], [3.12, 7.67, 6.961], [1.366, 6.71, 5.215], [4.67, 4.64, 12.933], [2.977, 6.557, 19.716], [1.809, 9.773, 23.963], [1.81, 6.275, 23.967], [1.536, 9.601, 16.429], [6.44, 4.606, 19.497], [1.807, 2.772, 23.963], [2.23, 2.712, 14.208], [5.723, 6.432, 20.362], [7.89, 2.782, 17.08], [2.985, 1.021, 13.208], [4.128, 0.866, 18.836], [6.271, 7.518, 18.125], [1.656, 6.777, 15.627], [4.214, 4.525, 21.954], [6.641, 1.398, 17.774], [9.464, 4.531, 21.952], [2.96, 8.024, 23.539], [0.081, 2.025, 14.131], [2.946, 9.442, 20.262], [9.467, 8.023, 21.954], [3.432, 5.119, 11.982], [2.956, 1.023, 23.536], [6.735, 1.026, 22.15], [2.927, 4.537, 19.71], [0.374, 9.773, 22.434], [5.625, 6.275, 22.438], [4.23, 8.086, 19.657], [7.482, 7.789, 19.894], [9.46, 1.03, 21.951], [1.489, 4.525, 22.149], [9.5, 9.777, 23.902], [9.498, 2.777, 23.903], [1.468, 3.295, 12.351], [9.502, 6.275, 23.909], [6.842, 4.712, 17.24], [0.397, 6.072, 20.368], [3.242, 0.104, 17.167], [9.855, 4.691, 19.513], [6.739, 4.526, 22.148], [7.917, 0.333, 19.831], [1.343, 4.021, 18.447], [5.825, 9.423, 20.234], [4.21, 1.024, 21.953], [7.061, 6.274, 23.966], [4.251, 9.776, 23.911], [9.563, 1.507, 17.662], [0.86, 2.584, 17.13], [8.206, 1.025, 23.535], [5.888, 2.826, 20.354], [4.251, 6.272, 23.907], [8.21, 8.024, 23.538], [1.494, 8.024, 22.147], [2.956, 4.522, 23.537], [7.058, 2.777, 23.964], [6.741, 8.023, 22.149], [5.621, 2.776, 22.437], [7.06, 9.773, 23.964], [9.664, 1.064, 19.71], [9.629, 3.632, 16.456], [5.622, 9.774, 22.438], [8.143, 3.455, 19.026], [0.46, 10.2, 20.32], [0.371, 2.775, 22.434], [3.765, 8.76, 17.798], [8.208, 4.525, 23.537], [1.485, 1.024, 22.147], [2.491, 0.867, 20.171], [0.373, 6.276, 22.438], [10.455, 2.817, 20.316], [6.054, 0.975, 19.57], [4.216, 8.03, 21.956], [4.248, 2.774, 23.906], [1.29, 8.572, 14.743], [5.337, 5.852, 13.8], [5.642, 6.279, 16.56], [2.794, 2.773, 20.535], [6.36, 7.723, 12.967], [10.137, 2.554, 12.28], [9.874, 8.26, 15.056], [0.89, 8.044, 18.774], [4.768, 0.274, 15.915], [6.897, 7.285, 15.375], [10.384, 5.509, 15.713], [10.108, 5.922, 17.651], [1.605, 1.068, 18.36], [5.731, 1.075, 14.337], [8.825, 8.512, 18.777], [7.307, 1.434, 12.031], [7.979, 9.47, 16.566], [8.143, 5.893, 19.805], [4.024, 3.589, 13.997], [5.649, 6.551, 11.38], [6.847, 9.278, 11.322], [2.331, 1.726, 15.978]]}, "structure_after_r2SCAN": {"cell_angstrom": [10.5, 10.5, 29.0], "elements": "O Si O Si O O O Si Si Si Si O O O O O O O Si O O O O O O O O Si Si O O O Si Si Si Si O O O O O Si O Si Si O O Si O O O Si Si Si O O Si O O O O O O O O O O Si Si O O Si O O O O Hf O Hf O Hf O O O O O O O Hf O O O O Hf O Hf Hf Hf Hf Hf O O O O O O O O Hf Hf O O O O O O O O Hf Hf O O Hf O Hf O O Hf O Hf O Hf O O Hf O Hf O Hf Hf O Hf O O Po O Po O Po Po O Ra O O Po O O Po O O Ra O O O O O", "tags": "1110001101110111100011001101110100101100111100011110000000010000010000011221121111111212211212212211222212111121112221121222222221121121221211221111111111111111111111", "positions_angstrom": [[9.196, 4.444, 12.158], [3.409, 0.616, 11.644], [6.626, 2.545, 9.717], [8.991, 2.382, 6.136], [5.299, 9.043, 7.035], [9.316, 6.219, 5.05], [3.466, 9.485, 11.412], [7.896, -0.01, 11.239], [4.609, 7.704, 7.618], [2.294, 5.54, 10.915], [6.106, 2.294, 11.243], [1.895, 9.452, 9.31], [9.418, 9.768, 7.398], [5.983, 9.045, 14.021], [6.931, 5.596, 9.394], [2.625, 7.072, 10.383], [4.38, 5.176, 9.316], [3.86, 3.095, 7.924], [1.38, 1.75, 6.495], [6.755, 5.609, 5.043], [1.224, 3.916, 15.409], [4.967, 7.658, 9.172], [10.026, 8.776, 5.049], [5.055, 3.831, 5.784], [5.736, 3.664, 12.005], [8.473, 0.734, 9.841], [8.08, 2.36, 7.49], [5.511, 6.252, 9.83], [9.793, 5.682, 11.297], [9.229, 7.186, 11.73], [10.437, 7.407, 7.248], [7.179, 1.377, 15.103], [5.292, 5.45, 5.716], [2.692, 6.386, 6.067], [2.429, 0.476, 9.039], [8.342, 5.941, 8.676], [4.378, 4.29, 18.548], [9.535, 5.493, 9.683], [0.071, 2.704, 6.408], [8.96, 0.892, 5.432], [2.043, 4.493, 9.66], [2.296, 8.621, 10.676], [0.861, 5.776, 11.616], [9.976, 8.615, 11.345], [9.948, 10.167, 5.899], [8.339, 5.241, 7.235], [8.464, 3.611, 5.217], [7.51, 1.528, 8.783], [9.335, 9.999, 11.912], [1.046, 8.648, 11.756], [4.849, 1.275, 11.278], [4.161, 2.634, 6.401], [5.199, 0.071, 7.55], [8.218, 5.172, 5.616], [0.951, 0.298, 5.897], [2.693, 2.35, 5.73], [10.4, 7.28, 5.617], [2.547, 5.174, 7.16], [3.906, 0.121, 8.528], [10.076, 8.67, 9.735], [8.208, 7.57, 8.517], [5.4, 6.366, 7.083], [3.919, 6.022, 5.033], [6.625, 0.3, 8.258], [1.715, 1.569, 8.058], [2.384, 1.185, 10.498], [4.995, 1.237, 6.424], [9.597, 8.398, 8.248], [3.162, 4.442, 8.488], [3.12, 7.67, 6.961], [1.366, 6.71, 5.215], [4.623, 4.531, 12.9], [2.83, 6.292, 19.563], [1.615, 9.487, 23.796], [1.616, 5.989, 23.801], [1.227, 9.472, 16.194], [6.206, 4.328, 19.384], [1.614, 2.487, 23.797], [2.172, 2.628, 14.162], [5.533, 6.184, 20.182], [7.704, 2.475, 16.965], [2.984, 0.936, 13.141], [3.934, 0.577, 18.663], [6.108, 7.314, 17.97], [1.271, 6.599, 15.747], [4.02, 4.24, 21.787], [6.408, 1.132, 17.598], [9.27, 4.245, 21.786], [2.766, 7.738, 23.372], [0.042, 1.834, 13.872], [2.794, 9.176, 20.078], [9.274, 7.737, 21.788], [3.41, 5.088, 11.966], [2.762, 0.738, 23.37], [6.541, 0.74, 21.984], [2.681, 4.285, 19.588], [0.18, 9.487, 22.267], [5.431, 5.989, 22.272], [4.066, 7.806, 19.48], [7.337, 7.538, 19.799], [9.267, 0.744, 21.784], [1.295, 4.24, 21.982], [9.306, 9.491, 23.735], [9.304, 2.492, 23.737], [1.491, 3.273, 12.25], [9.308, 5.989, 23.743], [6.658, 4.446, 17.07], [0.283, 5.722, 20.202], [2.998, -0.171, 17.057], [9.618, 4.415, 19.432], [6.545, 4.241, 21.981], [7.718, 0.062, 19.604], [1.131, 3.746, 18.255], [5.657, 9.138, 20.073], [4.016, 0.739, 21.787], [6.867, 5.989, 23.8], [4.057, 9.49, 23.745], [9.36, 1.242, 17.516], [0.661, 2.32, 16.984], [8.012, 0.74, 23.369], [5.706, 2.53, 20.186], [4.057, 5.987, 23.74], [8.016, 7.738, 23.371], [1.3, 7.739, 21.981], [2.763, 4.237, 23.371], [6.864, 2.491, 23.798], [6.547, 7.738, 21.983], [5.427, 2.49, 22.271], [6.866, 9.488, 23.798], [9.478, 0.764, 19.582], [9.409, 3.277, 16.125], [5.428, 9.488, 22.272], [7.934, 3.173, 18.835], [0.286, 9.926, 20.158], [0.177, 2.49, 22.268], [3.502, 8.457, 17.585], [8.014, 4.24, 23.37], [1.291, 0.738, 21.98], [2.295, 0.579, 20.044], [0.179, 5.99, 22.271], [10.259, 2.526, 20.147], [5.848, 0.688, 19.409], [4.022, 7.745, 21.79], [4.054, 2.489, 23.739], [1.193, 8.262, 14.638], [5.325, 5.748, 13.75], [5.644, 6.032, 16.412], [2.616, 2.494, 20.34], [6.628, 7.334, 13.106], [10.205, 2.506, 12.081], [9.753, 8.187, 14.462], [0.746, 7.734, 18.597], [4.537, -0.015, 15.772], [7.137, 6.817, 15.248], [10.094, 5.224, 15.628], [9.743, 5.554, 17.555], [1.401, 0.791, 18.19], [5.544, 0.625, 14.236], [8.649, 8.252, 18.664], [7.302, 1.391, 11.986], [8.018, 9.285, 16.442], [7.926, 5.61, 19.699], [3.993, 3.49, 13.969], [5.62, 6.578, 11.39], [6.961, 9.235, 11.341], [2.198, 1.551, 15.842]]}, "run_times": ["melt and quench of 2 cells with the learned potential PET-MAD, 64 runs (166 atoms): 2,063 to 6,003 s each on 4 vCPUs (AMD EPYC, Intel Xeon).", "r²SCAN relaxation, 128 runs (166 atoms): 557 to 3,109 s each on 16 vCPUs (AMD EPYC, Intel Xeon).", "HSE06 single point, 4 runs (166 atoms): 847 to 1,569 s each on 16 vCPUs (AMD EPYC, Intel Xeon)."]}